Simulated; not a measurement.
{"film": "amorphous In₂O₃", "guest": "Cr", "method": "Plane-wave PAW DFT in our DFT code, at Γ, in fixed periodic cells with one added atom of the guest. Many starts were proposed by a learned potential, and r²SCAN found every structure here, with a cutoff of 330 eV, coarse grids and a held total spin. Energies are single points at those structures, with a free spin and the program's search for lower electronic states, in r²SCAN, r²SCAN+rVV10 and PBEsol at 570 eV, and in HSE06 and DD-PBE0 at 510 eV. (The cutoffs are smooth, and the program's warnings quote their upper ends, 10% higher.) Another method may prefer another site, spin or path than r²SCAN's. DD-PBE0 is PBE0 with 1/ε∞ of exact exchange, here 0.23. A full shell with a wide gap was tested for a magnetic state only in r²SCAN. There is no spin–orbit coupling, and no thermal or zero-point term. A cell's highest filled and lowest empty Kohn–Sham levels are given where they lie at the guest, shifted for its images, which can put them outside the gap.", "cells": "The film is modelled by 6 periodic cells, with no surface, which were chosen from 8 for a low energy and a wide gap. First the learned potential PET-MAD-S 1.6 quenched them from the melt at a median rate of about 60 K/ps, with springs to keep hot anions from pairing. r²SCAN, in an earlier build of our DFT code, then aged each by keeping whichever of over 100 local disturbances lowered it, and r²SCAN+rVV10 relaxed it to zero stress. This record uses 1 of them. Cell 2 is left out, as its film partly crystallised during the searches.", "check_against_measurements": "We found no measured energy of solution or charge level to check these against. Ten ions' bonds in silica, two silicate glasses and As₂Se₃ were a mean of 3.7% from those in X-ray absorption, and mostly too long, which missed our mark of 3%. The measured ions have compensating charges nearby, which these lack, and six are in a glass of another composition.", "known_errors": "Cells scatter by a median 0.14 eV, and in 10 trials another seed's first search moved the stablest energy by a mean of 0.15 eV (each about 6% of a typical one), and at worst by 0.65 eV. In cells four times as large, 9 energies at charge +1 moved by a mean of 0.02 eV (about 1%), 16 at +2 by 0.10 eV (2%), and 10 at higher charges by 0.25 eV (5%), and at worst by 0.53 eV. About a tenth of charged sites have a potential that is centred away from the guest, and can be further off. VASP's r²SCAN, at the same structures, differed from 21 energies of solution by a mean of 0.04 eV (1.5%). A search twice as hard found a site over 0.1 eV lower for 16 of 81 charges, and ended that much higher for 3. Real films have rarer and deeper sites, and other defects, than a few small cells do, and their density may differ.", "film_alone": {"atoms_in_a_cell": {"In": 42, "O": 63}, "density_g_per_cm3": 7.14, "r²SCAN_permittivity_at_Γ_as_a_median_of_three_cells": {"static": 15.25, "optical": 4.4}, "gap_at_Γ_eV": {"r²SCAN": 1.19, "r²SCAN+rVV10": 1.15, "PBEsol": 0.63, "HSE06": 2.13, "DD-PBE0": 2.67}}, "definitions": "An energy of solution is that of moving one atom from its own crystal (antiferromagnetic bcc Cr, relaxed in each semilocal method on a dense mesh), or from the vacuum, to the lowest site found in a cell. Any electrons go to or from the middle of that method's gap. A real contact sets another Fermi level, and each eV higher adds the charge × 1 eV, so a negative energy needn't mean that the metal dissolves. A charge is the whole cell's, and needn't be the guest's oxidation state. Its images are corrected by Kumagai and Oba's scheme. Charges from 0 to +4 were tried. A learned potential relaxed over 100 starts in a cell, in its voids and its bonds, and at each charge r²SCAN relaxed the lowest few and some others. The guest replaces no atom, so a slow reaction with the film could end lower. A charge has values only if r²SCAN leaves no loose electron, hole or spin in the film in at least half of the cells, though the film's own bonds may take up or give a pair of electrons. A level under 0 or over the gap lies in a band. Two of the film's atoms count as bonded up to 0.33 Å over their covalent radii's sum, unless both are Si, Ge, B or P and they share two or more N, O or C neighbours. A bond is listed as broken or made only if their distance also changes by over 0.5 Å, and a metal's contacts with metals, Si or Ge aren't listed.", "stablest_charge_at_mid-gap": {"r²SCAN": "+4", "r²SCAN+rVV10": "+4", "PBEsol": "+4", "HSE06": "+4", "DD-PBE0": "+4"}, "its_mean_energy_of_solution_eV": {"from_its_crystal": {"r²SCAN": -4.65, "r²SCAN+rVV10": -4.86, "PBEsol": -4.63}, "from_the_free_atom": {"r²SCAN": -8.13, "r²SCAN+rVV10": -8.61, "PBEsol": -9.38, "HSE06": -8.06, "DD-PBE0": -8.19}}, "references'_moments_μB": {"the_free_atom": 6.0, "an_atom_of_its_crystal": {"r²SCAN": 2.4, "r²SCAN+rVV10": 2.4, "PBEsol": 0.0}}, "methods_agree_on": {"the_sign_from_its_crystal": true, "the_sign_from_the_free_atom": true}, "by_charge": {"+4": {"mean_from_its_crystal_eV": {"r²SCAN": -4.65, "r²SCAN+rVV10": -4.86, "PBEsol": -4.63}, "mean_from_the_free_atom_eV": {"r²SCAN": -8.13, "r²SCAN+rVV10": -8.61, "PBEsol": -9.38, "HSE06": -8.06, "DD-PBE0": -8.19}, "r²SCAN_lowest_sites": {"cell 1": {"from_its_crystal_eV": -4.65, "charge_correction_in_that_eV": 1.14, "film's_bonds_changed": {"broken": {"In–O": 6}, "made": {"In–O": 4}}, "neighbours_Å": "O 1.78, O 1.92, O 1.93, O 1.93, O 2.04, O 2.06", "guest's_Bader_charge_e": 2.0, "cell's_moment_μB": 2.0, "guest's_Hirshfeld_moment_μB": 1.92, "highest_filled_level": {"over_the_film's_valence_edge_eV": -0.5, "share_on_the_guest": 0.54}, "atoms_within_3.6_Å_of_the_guest_xyz": "O 1.25 0.29 -1.23; O 1.03 -1.51 0.58; O -1.23 -1.03 -1.07; O 0.86 1.07 1.36; O -1.27 1.45 -0.69; O -1.37 -0.35 1.50; In 0.69 -0.76 2.49; In -0.59 0.47 -2.64; In -0.44 2.87 0.60; In -2.97 0.06 -0.16; In 2.93 -1.13 -0.48; In 0.34 -3.40 -0.20; O 1.49 3.14 -0.21"}}}}, "charges_with_no_value": {"0": "In r²SCAN an electron lies in the film, away from the guest, in most or all of the cells.", "+1": "In r²SCAN an electron lies in the film, away from the guest, in most or all of the cells.", "+2": "In r²SCAN an electron lies in the film, away from the guest, in most or all of the cells.", "+3": "In r²SCAN an electron lies in the film, away from the guest, in most or all of the cells."}, "doubts": ["Some of these results are doubtful; see the notes after them."], "notes_on_the_results": {"doubts": ["The search found the cell lower at mid-gap at charge +2 and +3, which has no value.", "At charge +4 in cell 1, the program questions the state or energy in PBEsol (changed_orbitals)."]}, "run_times": ["the guest's starting places, by geometry alone: 5 s on 4 vCPUs (AMD EPYC 9755).", "relaxations with a learned potential, and not DFT, 10 runs (106 atoms): 4 to 14 s each on one shared H100.", "relaxations at each charge, in r²SCAN at the searches' cutoff, in our DFT code (106 atoms): 152 s on one H100.", "single points in r²SCAN, then r²SCAN+rVV10, then PBEsol, with the search for lower states, in our DFT code, 3 runs (105 to 106 atoms): 115 to 312 s each on 8 vCPUs (AMD EPYC, AMD EPYC 9755).", "single points in HSE06, then DD-PBE0, with the search for lower states, in our DFT code (105 atoms): 24 s on one H200.", "relaxations at each charge, in r²SCAN at the searches' cutoff, in our DFT code (106 atoms): 185 s on 4 vCPUs (AMD EPYC 9755).", "single points in HSE06, then DD-PBE0, with the search for lower states, in our DFT code, 2 runs (106 atoms): 36 to 45 s each on one H100.", "relaxations of the film with the guest taken out, in r²SCAN at the searches' cutoff, in our DFT code (105 atoms): 288 s on 4 vCPUs (AMD EPYC 9755).", "the free atom in r²SCAN, in our DFT code (1 atoms): 26 s on 8 vCPUs (AMD EPYC).", "the free atom in r²SCAN+rVV10, in our DFT code (1 atoms): 35 s on 8 vCPUs (AMD EPYC).", "the free atom in PBEsol, in our DFT code (1 atoms): 19 s on 8 vCPUs (AMD EPYC).", "the free atom in HSE06, in our DFT code (1 atoms): 29 s on 8 vCPUs (AMD EPYC).", "the free atom in DD-PBE0, in our DFT code (1 atoms): 36 s on 8 vCPUs (AMD EPYC 9755).", "the guest's own crystal, relaxed in r²SCAN, in our DFT code (2 atoms): 11 s on 8 vCPUs (AMD EPYC).", "the guest's own crystal, relaxed in r²SCAN+rVV10, in our DFT code (2 atoms): 11 s on 8 vCPUs (AMD EPYC).", "the guest's own crystal, relaxed in PBEsol, in our DFT code (2 atoms): 16 s on 8 vCPUs (AMD EPYC)."]}